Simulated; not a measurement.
{"formula": "Y2Pt2O7", "space_group": "Fd-3m", "property": "elastic stiffness", "method": {"name": "r²SCAN, from the stresses under strains of about 1% with the atoms relaxed, at 0 K", "program": "dft", "known_error": "In our tests of r²SCAN on semiconductors and insulators without moments, the bulk modulus was typically 6% from the measured one (167 crystals), and the shear modulus 4%, mostly too high (57)."}, "notes": ["The constants are the independent ones, in Voigt's notation.", "The first three moduli are a polycrystal's, as Hill's means of Reuss's and Voigt's bounds, and they give the sound speeds and the Debye temperature. The hydrostatic bulk modulus is a single crystal's, in the limit of zero pressure. The minimum conductivity is Cahill's estimate of what vibrations alone would carry in the same solid fully disordered, at high temperature, and isn't the crystal's.", "An elastically stable crystal can still have unstable vibrations.", "The values leave out spin–orbit coupling.", "The remaining notes are on the crystal's structure and ground state.", "In our tests on compounds of Rh, Ir, Pd, Pt or Au with oxygen or a halogen, the gap in r²SCAN was typically 30 to 50% narrower than HSE06's, which may itself be too wide."], "values": {"bulk_modulus_GPa": 212, "shear_modulus_GPa": 103, "young_modulus_GPa": 266, "poisson_ratio": 0.29, "elastically_stable": true, "elastic_constants_GPa": {"C11": 336, "C12": 150, "C44": 111}, "density_g_per_cm3": 8.55, "hydrostatic_bulk_modulus_GPa": 212, "bulk_modulus_bounds_GPa": [212, 212], "shear_modulus_bounds_GPa": [103, 104], "universal_anisotropy_index": 0.04, "bulk_over_shear_modulus": 2.05, "young_moduli_along_x_y_z_GPa": [243, 243, 243], "linear_compressibilities_along_x_y_z_per_TPa": [1.57, 1.57, 1.57], "longitudinal_sound_speed_km_per_s": 6.39, "transverse_sound_speed_km_per_s": 3.48, "mean_sound_speed_km_per_s": 3.88, "debye_temperature_K": 504, "minimum_lattice_thermal_conductivity_W_per_m_K": 1.4}, "structure": {"origin_choice": 2, "cell": {"a": 10.185}, "sites": [["Y", "16c", 0, 0, 0], ["Pt", "16d", 0.5, 0.5, 0.5], ["O", "8a", 0.125, 0.125, 0.125], ["O", "48f", 0.4102, 0.125, 0.125]], "relaxed_in": "r²SCAN", "starting_structure": "a calculated one from the Materials Project"}, "ground_state": {"method": "r²SCAN", "program": "dft", "energy_above_hull_meV_per_atom": 0, "magnetic_order": "none"}, "run_times": {"this_property": ["r²SCAN relaxation in a fixed cell for the elastic constants, 2 runs (22 atoms, 4×4×4 k-mesh, 4 steps): 21 to 44 s each on 4 vCPUs (Intel Xeon 6975P-C)."]}}